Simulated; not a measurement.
{"formula": "Os2Si3", "space_group": "Pbcn", "property": "point defect", "of": {"defect": "As on Si's site", "site": ["Si", "8d", 0.1324, 0.3965, 0.397]}, "method": {"name": "r²SCAN supercell at one k-point, searched from several starting structures in PBEsol, corrected for its size, and set against HSE06's band edges", "program": "VASP 6.6.1, with our DFT code for the band edges and the permittivity, and pydefect 0.10.1 for the correction"}, "notes": ["This method can miss carriers that trap themselves on low-spin Co in its oxides, so it may miss one on Os here, and a shallow level may in truth be deep.", "Only the nearest neighbours are listed, so longer bonds may be left out.", "The remaining notes are on the crystal's structure and ground state.", "In an intermetallic compound, boride, carbide or silicide of a transition metal, the gap in r²SCAN can be too wide as well as too narrow."], "caution": "Some of these results are doubtful; see the notes after them.", "values": {"host_band_gap_eV": 1.42, "stable_charges": [1, 0], "transition_levels": [{"charges": "+1/0", "above_valence_band_eV": 1.42, "below_conduction_band_eV": 0.0, "kind": "shallow donor"}], "formation_energy_with_fermi_level_at_valence_band_top_eV": {"+1": -0.16, "0": 1.26}, "formation_energy_with_fermi_level_in_mid_gap_eV": 0.55, "growth_for_these_energies": {"favours_the_defect": "most", "chemical_potentials_from_elements_at_0_K_eV": {"As": -0.42, "Si": -0.74}, "in_equilibrium_with": ["solid OsSi from the Materials Project", "solid OsAs₂ from the Materials Project"]}}, "structure": {"cell": {"a": 11.188, "b": 8.963, "c": 5.591}, "sites": [["Os", "4c", 0, 0.0374, 0.25], ["Os", "4c", 0, 0.577, 0.25], ["Os", "8d", 0.2449, 0.1871, 0.2377], ["Si", "8d", 0.0742, 0.2048, 0.9427], ["Si", "8d", 0.1324, 0.3965, 0.397], ["Si", "8d", 0.1804, 0.0636, 0.5895]], "relaxed_in": "r²SCAN", "starting_structure": "a calculated one from the Materials Project"}, "ground_state": {"method": "r²SCAN", "program": "our DFT code", "energy_above_hull_meV_per_atom": 0, "magnetic_order": "none"}, "notes_on_the_results": {"notes": ["Charges from +1 to −1 were calculated, in a supercell of 80 atoms whose images lie 10.6 Å apart. There, at one mean-value k-point, away from Γ, VASP relaxed 13 defect structures with PBEsol, and then, with r²SCAN, the best at each charge that the defect held. A relaxation stops, often at its first step in the second functional, once it is predicted to gain under 4 meV more in the first or 8 meV in the second, and that gain is counted. One that runs out of steps may have up to 50 meV left. The size correction (after Kumagai and Oba) uses a static permittivity of 43 to 65 by axis. Of three sites it is on the one that is lowest at a charge of +1, by 0.09 and 0.18 eV in PBEsol. Its other charges were started only there, and on another site its levels may differ.", "Aligned by the mean electrostatic potential, HSE06's valence-band top lies 0.29 eV below r²SCAN's, and its conduction-band bottom 0.16 eV above r²SCAN's, whose gap is 0.97 eV with the supercell's settings. These values leave out spin–orbit coupling, which narrows the ground state's gap by 0.09 eV. Unless it is said below, a deep level stays put while those edges move, so its depth changes by that edge's shift.", "The level (+1/0) is shallow: no deeper state of its electron was found by a search that began in PBEsol, and a hydrogen-like model with a calculated band mass of 0.38 free-electron masses binds it by under 0.01 eV.", "At a charge of +1, it has 4 Os at 2.36 to 2.49 Å and 2 Si at 2.79 to 2.84 Å, where Si had 4 Os at 2.34 to 2.48 Å and 2 Si at 2.73 to 2.79 Å.", "These numbers aren't settled, and are only for information. With the Fermi level at the valence-band top, the formation energy came out at 2.96 eV at a charge of −1.", "With the Fermi level less than 0.16 eV above the valence-band top its energy is below zero, so it would form until it had pushed the Fermi level back.", "The remaining notes are on the crystal's structure and ground state.", "Learned potentials relaxed some other structures of this formula and put them higher, and DFT didn't calculate them, so one may still be lower."], "on_the_method": {"known_error": "Twenty donors' levels were 0.15 eV from measured ones on average, but the seven deeper than 0.1 eV were 0.4 off and the worst 1.4; formation energies were 0.5 eV off for Schottky and Frenkel pairs, nearly all in halides, and a like calculation of neutral oxygen vacancies was 0.8 eV off."}}, "run_times": {"this_property": ["Our DFT code, r²SCAN single point (40 atoms, 16 k-points): 29 s on 4 vCPUs (Intel Xeon).", "Our DFT code, HSE06 single point with band energies (40 atoms, 45 k-points, bands at 2 k-points): 3.7 min on 32 vCPUs (AMD EPYC).", "Our DFT code, r²SCAN single point with band energies (40 atoms, 32 k-points, bands at 4 k-points): 13 s on 16 vCPUs (Intel Xeon).", "Our DFT code, r²SCAN DFPT Γ-point phonons, permittivity and Born charges with their ground state (40 atoms, 54 k-points, 200-point k-mesh for the density and further k-points of its own for the field's response): 5.1 min on 16 vCPUs (AMD EPYC).", "pydefect, finite-size charge corrections, 13 runs: 2 to 3 s each on 4 vCPUs, summing to 34 s.", "Its runs, timed or not, include those on the perfect crystal, and any on an element, but not those behind its hull of competing phases."]}}